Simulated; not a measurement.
{"formula": "ZnInGaO4", "crystal": "ordered InGaZnO4", "space_group": "R3m", "property": "how much a point defect lowers the lattice thermal conductivity", "of": {"defect": "As on O's site", "site": "3a (0, 0, 0.3548)", "charge": 0, "unpaired_electrons": 1, "guest's_distance_from_that_site_in_r²SCAN_Å": 0.25, "masses_amu": {"As": 74.9, "O": 16.0}, "1e20_per_cm3_as_percent_of_the_atoms": 0.12}, "series": ["Defects on O's site in ordered InGaZnO4, at a charge of 0, as scatterers of heat", "As on O's site in ordered InGaZnO4, at each charge, as a scatterer of heat", "As on O's site in different crystals, at a charge of 0, as a scatterer of heat"], "method": {"programs": "VASP 6.6.1 for the forces, phono3py 4.13 for three-phonon scattering and the Boltzmann equation, FourPhonon 1.3 for four-phonon scattering, and our own scripts for the sum over the three lowest branches, isotope scattering (by Tamura's formula), relaxations, force constants and T-matrix", "steps": ["The defect's spin and starting structure were taken from a separate search of ours in VASP, among several structures.", "It was relaxed in r²SCAN in supercells of 63 and 175 sites, and from r²SCAN's structure in HSE06 and in PBEsol in 63, each at that method's own lattice constants, with its spin held. Its distances and stretching constants are given for the large supercell in r²SCAN, and for the small one in the other two. ", "In each of those, force constants were calculated for the guest and its first neighbours, and for any far-moved or spin-bearing atoms and their neighbours, by moves of ±0.02 Å, with symmetry used for equivalent atoms. HSE06 and PBEsol take the change from the small supercell to the large one from r²SCAN. Further out, to about 9 Å, the change in the force constants comes from the defect's strain and the pure crystal's third-order constants.", "Each phonon's rate of scattering is the T-matrix's, which holds to all orders for one defect in an endless crystal (after Mingo and others, 2010). It's averaged over the defect's orientations, multiplied by the concentration, and added to the phonon's other rates. A rate that is given for a frequency is a weighted mean over the phonons within about 12% of it, each scaled to it as the fourth power (or within about 20% and as the square, for the pure crystal's). So near a sharp resonance it can be far from the rate at that very frequency. Mass and bonds interfere, so their separate parts don't add up to the whole. A resonance here is a frequency at which one scattering channel's phase shift rises through an odd multiple of π/2, where that channel scatters as strongly as it can. It may be sharp or very broad, and is counted only if the shift goes on by at least 0.1π before it falls back. The shifts are found with the crystal's spectrum smoothed over about 0.2% of its highest frequency, so a resonance that needs a sharper feature of that spectrum, such as a flat band's edge, isn't counted. In 200 tests on coarser grids of frequencies and wavevectors, 96% gave the same result within 3%. In the others the lowest resonance moved by up to 60%, or was found on only one grid.", "The pure crystal was relaxed in each method, at 0 K and with no thermal expansion. HSE06's was relaxed in r²SCAN with the hybrid's change in the forces and stress added, as found in a supercell of 63 atoms.", "Its harmonic force constants come from moving each atom by ±0.02 Å, in r²SCAN in a supercell of 224 atoms. HSE06's and PBEsol's are those, plus the method's own difference from r²SCAN in 63 atoms. Each supercell has one k-point, away from Γ, and a cutoff of 420 eV. The dipoles' long-range part has VASP's Born charges in PBEsol, and the electronic permittivity in r²SCAN from our DFT code. It's multiplied by 1.07 in HSE06 and 0.89 in PBEsol, as fitted to their distant force constants.", "Its third- and fourth-order constants were fitted to the forces in small, randomly shaken supercells, in r²SCAN and in PBEsol. HSE06 has no fit of its own. It takes r²SCAN's, with the third order multiplied by 0.97, the ratio of the two methods' cubic forces in one shaken supercell.", "The conductivity is the lattice's alone, with three-phonon, four-phonon and natural isotope scattering, and is a mean over directions unless one is named. Relaxation times were summed over a mesh of 4,761 wavevectors, except in the three lowest branches, which our own script summed over 6,000 distinct ones that crowd towards Γ. There the three- and four-phonon rates are interpolated, with the three-phonon ones near Γ calculated on meshes two and four times as fine. For longer waves than were calculated, both are taken to fall as the square of the frequency. What the full solution of the Boltzmann equation adds to the relaxation times' result was taken from a mesh of 729 wavevectors, and the tunnelling between branches was added."], "known_error": "This method missed our pass mark against measurements at 300 K. For 11 impurities that give few free carriers, r²SCAN's added thermal resistivity is typically off by a factor of 1.6, either way, where the mark was 1.5. The worst three are off by 2.5 to 3, and the conductivity itself typically by 22%. Of 21 pairs of their samples that differ clearly, 15 are in the right order. A twelfth impurity gave no result. No oxide is in that check. The change in the force constants is cut off beyond the nearest atoms, in every method alike. Against r²SCAN's own forces for a frozen sound wave, on ten dopants, that put the bonds' part of the scattering off by about 10% in the middle of the acoustic band, and by a typical factor of 1.5 (2.7 at worst) at the lowest frequencies tested, either way. Against published calculations of 12 defects, r²SCAN's added resistivity is within 40% for nine. For three shallow dopants it's about two to four times smaller than theirs, which we haven't explained."}, "results": {"r²SCAN": {"mean_conductivity_at_300_K_W_per_m_K": {"pure": 24.6, "1e17 per cm³": 24.6, "1e18 per cm³": 24.2, "1e19 per cm³": 21.8, "1e20 per cm³": 14.5, "1e21 per cm³": 6.74}, "defects_per_cm3_that_lower_it_by": {"a tenth": 8.2e+18, "half": 1.8e+20}, "with_1e20_defects_per_cm3": {"fall_at_300_K_percent": 41, "added_thermal_resistivity_at_300_K_m_K_per_kW": 28, "conductivity_at_300_K_with_part_of_the_scattering_W_per_m_K": {"the change of mass alone": 23.0, "the change of the bonds alone": 15.2}, "other_conductivities_W_per_m_K": {"across c, at 300 K": {"pure": 27.8, "with_defects": 16.1}, "along c, at 300 K": {"pure": 18.2, "with_defects": 11.3}, "at 200 K": {"pure": 43.5, "with_defects": 21.3}, "at 400 K": {"pure": 17.2, "with_defects": 11.2}, "at 600 K": {"pure": 10.6, "with_defects": 7.77}, "with boundaries that limit free paths to 20 nm, at 300 K": {"pure": 5.76, "with_defects": 4.39}, "with boundaries that limit free paths to 100 nm, at 300 K": {"pure": 10.4, "with_defects": 6.45}, "with boundaries that limit free paths to 1000 nm, at 300 K": {"pure": 17.0, "with_defects": 9.08}}, "below_which_half_of_the_heat_is_carried_by_relaxation_times_at_300_K": {"frequency_THz": {"pure": 1.7}, "free_path_nm": {"pure": 180}}, "mean_scattering_rates_of_phonons_at_300_K_per_ns": {"0.5 THz": {"by_the_defects": 0.23, "by_their_mass_alone": 0.0043, "by_their_bonds_alone": 0.22, "in_the_pure_crystal": 1.8}, "1 THz": {"by_the_defects": 7.0, "by_their_mass_alone": 0.075, "by_their_bonds_alone": 5.9, "in_the_pure_crystal": 8.0}, "1.5 THz": {"by_the_defects": 130, "by_their_mass_alone": 0.46, "by_their_bonds_alone": 86, "in_the_pure_crystal": 21}, "2 THz": {"by_the_defects": 190, "by_their_mass_alone": 1.9, "by_their_bonds_alone": 160, "in_the_pure_crystal": 37}, "3 THz": {"by_the_defects": 94, "by_their_mass_alone": 12, "by_their_bonds_alone": 89, "in_the_pure_crystal": 130}, "4 THz": {"by_the_defects": 88, "by_their_mass_alone": 23, "by_their_bonds_alone": 75, "in_the_pure_crystal": 170}}}, "lowest_resonance": {"frequency_THz": 1.7}, "the_guest's_neighbours": [{"to": "1 Zn", "distance_Å": 2.32, "stretching_constant_eV_per_Å2": 7.1}, {"to": "1 Zn", "distance_Å": 2.33, "stretching_constant_eV_per_Å2": 6.0}, {"to": "1 Ga", "distance_Å": 2.34, "stretching_constant_eV_per_Å2": 9.4}, {"to": "1 Zn", "distance_Å": 2.38}], "O's_neighbours_in_the_pure_crystal": [{"to": "1 Ga", "distance_Å": 1.97, "stretching_constant_eV_per_Å2": 5.3}, {"to": "3 Zn", "distance_Å": 2.0, "stretching_constant_eV_per_Å2": 4.9}], "principal_stiffnesses_against_moving_that_atom_alone_eV_per_Å2": {"As": [10.5, 13.4, 13.8], "O in the pure crystal": [13.2, 13.2, 13.5]}}, "HSE06": {"mean_conductivity_at_300_K_W_per_m_K": {"pure": 25.5, "1e17 per cm³": 25.4, "1e18 per cm³": 25.1, "1e19 per cm³": 22.4, "1e20 per cm³": 14.9, "1e21 per cm³": 7.02}, "defects_per_cm3_that_lower_it_by": {"a tenth": 7.7e+18, "half": 1.8e+20}, "with_1e20_defects_per_cm3": {"fall_at_300_K_percent": 41, "added_thermal_resistivity_at_300_K_m_K_per_kW": 28, "conductivity_at_300_K_with_part_of_the_scattering_W_per_m_K": {"the change of mass alone": 23.8, "the change of the bonds alone": 15.6}, "other_conductivities_W_per_m_K": {"across c, at 300 K": {"pure": 28.7, "with_defects": 16.5}, "along c, at 300 K": {"pure": 19.1, "with_defects": 11.9}, "at 200 K": {"pure": 44.8, "with_defects": 21.8}, "at 400 K": {"pure": 17.8, "with_defects": 11.5}, "at 600 K": {"pure": 11.0, "with_defects": 8.0}, "with boundaries that limit free paths to 20 nm, at 300 K": {"pure": 5.88, "with_defects": 4.42}, "with boundaries that limit free paths to 100 nm, at 300 K": {"pure": 10.7, "with_defects": 6.47}, "with boundaries that limit free paths to 1000 nm, at 300 K": {"pure": 17.4, "with_defects": 9.12}}, "below_which_half_of_the_heat_is_carried_by_relaxation_times_at_300_K": {"frequency_THz": {"pure": 1.7}, "free_path_nm": {"pure": 180}}, "mean_scattering_rates_of_phonons_at_300_K_per_ns": {"0.5 THz": {"by_the_defects": 0.21, "by_their_mass_alone": 0.004, "by_their_bonds_alone": 0.2, "in_the_pure_crystal": 1.7}, "1 THz": {"by_the_defects": 5.4, "by_their_mass_alone": 0.069, "by_their_bonds_alone": 4.9, "in_the_pure_crystal": 8.2}, "1.5 THz": {"by_the_defects": 99, "by_their_mass_alone": 0.41, "by_their_bonds_alone": 71, "in_the_pure_crystal": 20}, "2 THz": {"by_the_defects": 240, "by_their_mass_alone": 1.5, "by_their_bonds_alone": 190, "in_the_pure_crystal": 35}, "3 THz": {"by_the_defects": 93, "by_their_mass_alone": 8.6, "by_their_bonds_alone": 89, "in_the_pure_crystal": 120}, "4 THz": {"by_the_defects": 92, "by_their_mass_alone": 24, "by_their_bonds_alone": 82, "in_the_pure_crystal": 170}}}, "lowest_resonance": {"frequency_THz": 1.8}, "the_guest's_neighbours": [{"to": "2 Zn"}, {"to": "1 Ga", "distance_Å": 2.32, "stretching_constant_eV_per_Å2": 10.6}, {"to": "1 Zn"}], "O's_neighbours_in_the_pure_crystal": [{"to": "1 Ga", "distance_Å": 1.97}, {"to": "3 Zn", "distance_Å": 2.0, "stretching_constant_eV_per_Å2": 4.9}], "principal_stiffnesses_against_moving_that_atom_alone_eV_per_Å2": {"As": [9.6, 13.7, 13.8], "O in the pure crystal": [13.5, 13.5, 13.7]}}, "PBEsol": {"mean_conductivity_at_300_K_W_per_m_K": {"pure": 23.3, "1e17 per cm³": 23.3, "1e18 per cm³": 23.0, "1e19 per cm³": 20.7, "1e20 per cm³": 14.0, "1e21 per cm³": 6.59}, "defects_per_cm3_that_lower_it_by": {"a tenth": 8.6e+18, "half": 1.9e+20}, "with_1e20_defects_per_cm3": {"fall_at_300_K_percent": 40, "added_thermal_resistivity_at_300_K_m_K_per_kW": 29, "conductivity_at_300_K_with_part_of_the_scattering_W_per_m_K": {"the change of mass alone": 21.8, "the change of the bonds alone": 14.7}, "other_conductivities_W_per_m_K": {"across c, at 300 K": {"pure": 26.2, "with_defects": 15.5}, "along c, at 300 K": {"pure": 17.5, "with_defects": 11.0}, "at 200 K": {"pure": 41.0, "with_defects": 20.6}, "at 400 K": {"pure": 16.3, "with_defects": 10.8}, "at 600 K": {"pure": 10.2, "with_defects": 7.53}, "with boundaries that limit free paths to 20 nm, at 300 K": {"pure": 5.48, "with_defects": 4.19}, "with boundaries that limit free paths to 100 nm, at 300 K": {"pure": 9.81, "with_defects": 6.16}, "with boundaries that limit free paths to 1000 nm, at 300 K": {"pure": 16.0, "with_defects": 8.73}}, "below_which_half_of_the_heat_is_carried_by_relaxation_times_at_300_K": {"frequency_THz": {"pure": 1.6}, "free_path_nm": {"pure": 190}}, "mean_scattering_rates_of_phonons_at_300_K_per_ns": {"0.5 THz": {"by_the_defects": 0.24, "by_their_mass_alone": 0.0047, "by_their_bonds_alone": 0.22, "in_the_pure_crystal": 1.9}, "1 THz": {"by_the_defects": 7.0, "by_their_mass_alone": 0.082, "by_their_bonds_alone": 5.7, "in_the_pure_crystal": 8.4}, "1.5 THz": {"by_the_defects": 130, "by_their_mass_alone": 0.5, "by_their_bonds_alone": 74, "in_the_pure_crystal": 22}, "2 THz": {"by_the_defects": 180, "by_their_bonds_alone": 180, "in_the_pure_crystal": 40}, "3 THz": {"by_the_defects": 110, "by_their_mass_alone": 17, "by_their_bonds_alone": 95, "in_the_pure_crystal": 120}, "4 THz": {"by_the_defects": 78, "by_their_mass_alone": 21, "by_their_bonds_alone": 73, "in_the_pure_crystal": 190}}}, "lowest_resonance": {"frequency_THz": 1.7}, "the_guest's_neighbours": [{"to": "2 Zn"}, {"to": "1 Ga", "distance_Å": 2.33, "stretching_constant_eV_per_Å2": 9.8}, {"to": "1 Zn"}], "O's_neighbours_in_the_pure_crystal": [{"to": "1 Ga", "distance_Å": 1.97, "stretching_constant_eV_per_Å2": 4.8}, {"to": "3 Zn", "distance_Å": 2.0}], "principal_stiffnesses_against_moving_that_atom_alone_eV_per_Å2": {"As": [10.4, 12.2, 13.0], "O in the pure crystal": [12.5, 12.5, 12.8]}}}, "structure": {"host": {"cell_in_Å": {"r²SCAN": {"a": 3.317, "c": 25.809}, "HSE06": {"a": 3.313, "c": 25.837}, "PBEsol": {"a": 3.317, "c": 25.791}}, "sites_in_r²SCAN": [["Zn", "3a", 0.0, 0.0, -0.0004], ["In", "3a", 0.0, 0.0, 0.2153], ["Ga", "3a", 0.0, 0.0, 0.4313], ["O", "3a", 0.0, 0.0, 0.0973], ["O", "3a", 0.0, 0.0, 0.3548], ["O", "3a", 0.0, 0.0, 0.507], ["O", "3a", 0.0, 0.0, 0.9232]], "starting_structure": "a calculated one from the Materials Project"}, "the_guest's_place_in_r²SCAN_as_fractions_of_the_cell": [0.013, 0.009, 0.346], "nearby_atoms_in_r²SCAN_in_Å_from_the_guest_with_x_along_a_and_y_in_the_plane_of_a_and_b": [["As", 0.0, 0.0, 0.0], ["Zn", 0.03, -2.27, -0.46], ["Zn", -1.96, 1.18, -0.46], ["Ga", -0.05, -0.03, 2.34], ["Zn", 2.01, 1.17, -0.5], ["O", 1.68, 0.97, 2.26], ["O", -1.76, 0.99, 2.34], ["O", -0.02, -2.03, 2.35], ["O", 1.71, 0.98, -2.41], ["O", -1.76, 0.98, -2.4], ["O", -0.03, -2.03, -2.41], ["In", -0.03, -0.03, -3.33], ["O", 3.36, -0.01, 0.23], ["O", 1.69, 2.93, 0.23], ["O", -3.38, 0.01, 0.24], ["O", -1.68, -2.96, 0.24], ["O", 1.68, -3.02, 0.25], ["O", -1.76, 2.97, 0.25]]}, "notes": {"on all the methods": ["These values are for this defect alone, spread at random, with no clusters or precipitates. The higher concentrations may be far more than the crystal can dissolve.", "Scattering by the defect's spin, or by its hopping between equivalent distortions, is left out.", "Spin–orbit coupling is left out.", "In r²SCAN, the added resistivity at 1e20 per cm³ changes by under 0.1% without the finest mesh of wavevectors, by relaxation times.", "The real material's atoms are disordered, which scatters phonons strongly. This ordered model conducts much better, so a defect lowers its conductivity by a larger share.", "The pure crystal's own force constants and scattering rates were calculated once beforehand, in 1,491 core-hours, which the runs below leave out."]}, "run_times": ["r²SCAN relaxation in VASP, 2 runs (63 atoms): 1,523 to 1,620 s each on 16 vCPUs (AMD EPYC).", "r²SCAN force constants in VASP, 9 runs (63 atoms): 1,430 to 3,252 s each on 16 vCPUs (AMD EPYC).", "the change in the force constants, and the supercell's stability, 4 runs: 1 to 2 s each on 4 vCPUs (AMD EPYC).", "r²SCAN relaxation in VASP, 2 runs (175 atoms): 3,815 to 4,237 s each on 32 vCPUs (AMD EPYC).", "r²SCAN force constants in VASP, 17 runs (175 atoms): 4,347 to 10,665 s each on 32 vCPUs (AMD EPYC, Intel Xeon).", "the T-matrix, and the Boltzmann equation in phono3py, 3 runs: 190 to 290 s each on 16 vCPUs (AMD EPYC, Intel Xeon).", "the scattering's phase shifts, for any resonances, 3 runs: 69 to 83 s each on 16 vCPUs (AMD EPYC).", "HSE06 relaxation in VASP, 2 runs (63 atoms): 609 to 2,051 s each on 32 vCPUs (AMD EPYC, Intel Xeon).", "HSE06 single point, with the orbitals' phases, in VASP (63 atoms): 702 s on 32 vCPUs (Intel Xeon).", "HSE06 force constants in VASP, 17 runs (63 atoms): 1,910 to 3,291 s each on 32 vCPUs (AMD EPYC, Intel Xeon).", "PBEsol relaxation in VASP (63 atoms): 404 s on 16 vCPUs (AMD EPYC).", "PBEsol force constants in VASP, 3 runs (63 atoms): 647 to 3,088 s each on 16 vCPUs (AMD EPYC)."]}